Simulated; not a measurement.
{"formula": "TlCuSe2", "space_group": "I-42d", "property": "relaxed structure and ground state", "method": {"name": "LAK", "program": "VASP 6.6.1", "in_general": "The crystal is relaxed with density functional theory in VASP, a plane-wave PAW code, using LAK, a meta-GGA functional, with spin. DFT starts from a learned potential's guess (PET-MAD or PET-OMat) where that lies near the starting structure, and from the starting structure too where the guess goes far. A few collinear magnetic orders are tried wherever a moment survives, and the relaxation keeps the starting symmetry unless such an order lowers it. All this is at 0 K, for perfectly ordered crystals, without zero-point energy, spin–orbit coupling, a Hubbard U or long-range dispersion forces. VASP gives the energies, forces and stresses, and our own optimiser moves the atoms and the cell, with the stress corrected for the finite cutoff."}, "values": {"volume_Å3_per_atom": 27.34, "density_g_per_cm3": 6.47, "formation_energy_eV_per_atom": -0.283, "band_gap_eV": 0.0, "magnetic_order": "none"}, "structure": {"cell": {"a": 6.011, "c": 12.109}, "sites": [["Tl", "4a", 0, 0, 0], ["Cu", "4b", 0, 0, 0.5], ["Se", "8d", 0.2954, 0.25, 0.125]], "relaxed_in": "LAK", "starting_structure": "a measured one from the Crystallography Open Database", "before_relaxation": {"space_group": "I-42d", "cell": {"a": 5.844, "c": 11.623}, "sites": [["Tl", "4a", 0, 0, 0], ["Cu", "4b", 0, 0, 0.5], ["Se", "8d", 0.27, 0.25, 0.125]]}}, "measured": ["Measured at an unlisted temperature: a = 5.844 Å and c = 11.623 Å (Hahn et al., Zeitschrift für anorganische und allgemeine Chemie 271, 153, 1953; COD 1542209). The relaxed volume is 10.2% larger. In the measured cell, the relaxed fractional coordinates put every atom within 0.15 Å of its measured place."], "notes_on_the_results": {"notes": ["Relaxed TlCuSe₂: space group I-42d, 8 atoms in the primitive cell, 27.34 Å³ per atom, 6.47 g/cm³", "Neighbours: Tl has 4 Se at 2.77 Å [TlSe₄ tetrahedron, angles 107 to 114°]. Cu has 4 Se at 2.46 Å [CuSe₄ tetrahedron, angles 104 to 112°]. Se has 2 Cu at 2.46 Å (120° apart) and 2 Tl at 2.77 Å.", "DFT ends in this structure both from the starting structure and from a learned potential's guess.", "Formation energy: −0.283 eV per atom, from hcp Tl (space group P6_3/mmc), fcc Cu (space group Fm-3m) and trigonal Se (space group P3_121).", "Magnetism: no moments. No lower state came from starting with parallel spins.", "Band gap (LAK): none, or under 0.05 eV, as the valence and conduction bands touch or nearly do. The density of states at the Fermi level, averaged over about 0.1 eV, is 0.03 per eV per atom."]}, "run_times": {"this_calculation": ["VASP, LAK single point, 5 runs (8 atoms): from 96 s (3×3×3 k-mesh, spin-polarised, light settings) to 3.3 min (147 k-points, spin-polarised, light settings) on 4 vCPUs (AMD EPYC), summing to 12 min.", "The learned potential PET-OMat, finite-difference Hessian to precondition DFT's relaxation, 2 runs (8 atoms): 7 to 8 s each on 4 vCPUs (Intel Xeon).", "VASP, LAK relaxation (8 atoms, 5×5×5 k-mesh, 4 steps): 2.7 min on 16 vCPUs (Intel Xeon).", "VASP, LAK relaxation (8 atoms, 36 k-points, 5 steps): 6.3 min on 4 vCPUs (AMD EPYC).", "VASP, LAK single point with band energies (8 atoms, 200 k-points, bands at 262 k-points): 8.6 min on 16 vCPUs (AMD EPYC).", "Together these used 4.3 vCPU-hours."]}}